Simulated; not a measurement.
{"formula": "Cu2HfS3", "space_group": "P2_1/m", "property": "one free layer's structure and bands, and the energy to peel it off the crystal", "method": {"name": "r²SCAN+rVV10, with HSE06 for the gap that is marked so", "program": "dft", "known_error": "In our tests its exfoliation energies lay within the wide scatter of measurements for three crystals and 35% under the one measurement for a fourth, the gaps of 11 monolayers were on average a fifth narrower than tunnelling spectra give on a substrate (which itself narrows them), and the ionisation energies of three dichalcogenides were within 0.15 eV of the usual values on a substrate, so that with the narrow gaps their affinities came out 0.4 to 0.6 eV too large, while wide-gap BN's ionisation energy was 1.5 eV too small. Those tests were all without HSE06."}, "notes": ["X lies along the layer's a, and Y along its b.", "The layer's other figures leave out spin–orbit coupling.", "The shortest contact between the crystal's layers is S–S.", "The layer was relaxed with about 14 Å of vacuum between its images, keeping its symmetry, and wasn't tested for distortions or unstable vibrations. Its cell is converged to about 0.3% by its stress, with any steps made between relaxations in fixed cells.", "The space group and the ground state are the bulk crystal's, as are the sizes of the errors in the later notes, though their warnings about the method hold for the layer too.", "The remaining notes are on the crystal's structure and ground state.", "r²SCAN+rVV10 puts Cu's and Ag's filled d levels too high, so such a compound's gap is typically 0.6 to 1.1 eV too narrow, and can close."], "caution": "Some of these results are doubtful; see the notes after them.", "values": {"exfoliation_energy_meV_per_Å2": 19.2, "exfoliation_energy_meV_per_atom": 63, "layer_band_gap_eV": 0.83, "layer_gap_is_direct": null, "layer_least_direct_gap_eV": 0.84, "layer_least_direct_gap_at": "Γ", "layer_band_gap_hse06_eV": 1.51, "layer_band_gap_with_spin_orbit_eV": 0.83, "layer_ionisation_energy_eV": 5.36, "layer_electron_affinity_eV": 4.53, "layer_magnetic_order": "none", "layer_thickness_between_outermost_nuclei_Å": 3.18, "layer_strain_when_freed_percent": {"least": -0.3, "greatest": -0.2}, "layer_spacing_in_the_crystal_Å": 5.81, "shortest_contact_between_layers_Å": 3.54}, "structure": {"free_layer": {"layer_group_in_its_standard_setting": "p2_1/m11", "cell": {"a": 3.609, "b": 10.856, "gamma": 90.0}, "columns": ["element", "x", "y", "height_Å"], "atoms": [["Cu", 0.75, 0.9644, -0.9], ["Cu", 0.75, 0.5829, -0.034], ["Cu", 0.25, 0.4171, 0.034], ["Cu", 0.25, 0.0357, 0.9], ["Hf", 0.75, 0.2172, -0.297], ["Hf", 0.25, 0.7828, 0.297], ["S", 0.25, 0.086, -1.592], ["S", 0.75, 0.756, -1.439], ["S", 0.75, 0.4083, -1.435], ["S", 0.25, 0.5917, 1.435], ["S", 0.25, 0.244, 1.439], ["S", 0.75, 0.914, 1.592]], "relaxed_in": "r²SCAN+rVV10"}, "bulk_crystal": {"cell": {"a": 6.65, "b": 3.616, "c": 9.596, "beta": 98.03}, "sites": [["Cu", "2e", 0.0789, 0.25, 0.4152], ["Cu", "2e", 0.5926, 0.25, 0.08], ["Hf", "2e", 0.2455, 0.25, 0.7043], ["S", "2e", 0.575, 0.25, 0.8349], ["S", "2e", 0.727, 0.25, 0.4915], ["S", "2e", 0.9363, 0.25, 0.1788]], "relaxed_in": "r²SCAN+rVV10", "starting_structure": "a calculated one from the Alexandria database"}}, "ground_state": {"method": "r²SCAN+rVV10", "program": "dft", "energy_above_hull_meV_per_atom": 93, "magnetic_order": "none"}, "notes_on_the_results": {"notes": ["The layer's gap comes out indirect, with its valence top at Y and its conduction bottom at Γ, but by under 0.1 eV, too little for the method to settle.", "In HSE06, by the DFT code, at the same positions and without spin–orbit coupling, the layer's gap is 1.51 eV, direct or nearly so. The crystal's gap in HSE06 is 1.49 eV.", "In the DFT code's r²SCAN+rVV10, the layer's gap is 0.83 eV with spin–orbit coupling and 0.83 eV without.", "The remaining notes are on the crystal's structure and ground state.", "Another structure of this formula, one built by analogy with a form of Tl₂ZrS₃, in space group P2_1/m too but with its atoms arranged differently, lies 91 meV per atom below the crystal."]}, "run_times": {"this_property": ["r²SCAN+rVV10 single point, 9 runs (12 atoms, 189 k-points): 8 to 15 s each on 16 vCPUs, summing to 1.7 min.", "r²SCAN+rVV10 single point, 3 runs (12 atoms, cell with vacuum): from 18 s to 20 s (both of those: 27 k-points) on 4 vCPUs, summing to 56 s.", "r²SCAN+rVV10 relaxation in a fixed cell, 4 runs (12 atoms, 27 k-points, cell with vacuum): from 8 s (5 steps) to 32 s (6 steps) on 16 vCPUs, summing to 64 s.", "r²SCAN+rVV10 single point with band energies, 4 runs (12 atoms, 27 k-points, cell with vacuum): from 14 s to 42 s (both of those: bands at 48 k-points) on 16 vCPUs, summing to 1.7 min.", "HSE06 single point with band energies (12 atoms, 24 k-points, bands at 1 k-point, cell with vacuum): 33 s on 32 vCPUs (AMD EPYC).", "HSE06 single point with band energies (12 atoms, 72 k-points, bands at 1 k-point): 28 s on 16 vCPUs (AMD EPYC).", "r²SCAN+rVV10+SOC single point with band energies (12 atoms, 20 k-points, bands at 13 k-points, cell with vacuum): 24 s on 16 vCPUs (AMD EPYC).", "Together these used 1.8 vCPU-hours."]}}